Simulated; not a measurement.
{"material": "amorphous SiO₂/largely crystalline HfO₂ with an oxide layer of 50% Dy and 50% Ta", "family": "dipole layers between amorphous silica and largely crystalline hafnia", "design": {"dopant": "Ta", "codopant": "Dy", "share": 50}, "added_cations_1e14_per_cm2": {"Dy": 3.63, "Ta": 3.63}, "method": "Learned potentials made this structure. NEP89 quenched the two films, and PET-MAD relaxed them, and then, with every mass set to 25 u, melted the middle of the stack at 5000 K, held it at 3200 K for 4.5 ps, cooled it to 1400 K in 9 ps and then to 100 K, and relaxed it. r²SCAN in our DFT code at 500 eV (PAW, Γ point, dipole correction) then relaxed it for up to 12 steps, towards 0.12 eV/Å. Atoms tagged 0 stayed where the potentials put them, and those tagged 2 moved as one body. The undoped stacks' and crystalline oxides' values were calculated beforehand in our DFT code, with the same PAW files. A threshold shift is the vacuum step of a blank, which is the same stack with a layer of HfO₂, less this stack's. The learned potential is poor for open 4f shells, so it melted Y in place of Dy, and only the DFT relaxation tells the two apart. There Dy is trivalent, with its 4f electrons held in the core, so their levels are left out of the gap.", "check_against_measurements": "This method missed its check: for six elements, differences between mean shifts were 0.32 V off, where 0.25 was allowed and predicting no change gives 0.44. That supports a large change's direction, and not its size. The other quantities are unchecked. Measured with Dy alone, in other stacks: about −0.25 V from a 1 nm cap, of which an unknown share reached the interface (Van Elshocht et al., Journal of Vacuum Science and Technology B 27, 209, 2009).", "limits": "There is no silicon channel, gate metal or fixed charge, and the layer was put at the interface by hand. The potentials have no explicit long-range electrostatics. PET-MAD's energies favour large dipoles more than r²SCAN's do, so it probably exaggerates differences between layers. The slab's free faces can set its gap. The melt's height is fixed by an assumed volume for each oxide, which the added thickness mostly repeats.", "note": "This is one small glass. Its step scatters from glass to glass by 0.6 to 1.2 V, depending on the layer, so only the mean of many is a prediction. A state's shares are as our DFT code divides it among the atoms, and another division would give other shares.", "caution": "Some of these results are doubtful; see the notes after them.", "zero_of_the_shifts": "The blank only adds HfO₂ to HfO₂, which should shift nothing, yet its vacuum step lies 0.26 ± 0.05 V from that of the stack with no layer, for an unknown cause. So the zero of these shifts is unsure by about that much, and those from the blank were mostly more negative than the measured ones. This layer's mean shift is negative from the blank and positive from the stack with no layer, so the calculation doesn't show which way it moves a threshold.", "threshold_shift_of_all_cells_V": {"mean": -0.116, "standard_error": 0.074, "cells": 128, "mean_from_the_stack_with_no_layer": 0.149}, "r2SCAN": {"vacuum_step_hafnia_less_silica_eV": -1.541, "slab_gap_eV": 3.732, "highest_filled_state_shares": {"O": 0.96, "Si": 0.03, "Hf": 0.0, "Dy": 0.01, "Ta": 0.0}, "lowest_empty_state_shares": {"O": 0.35, "Si": 0.0, "Hf": 0.1, "Dy": 0.01, "Ta": 0.54}, "threshold_shift_V": 0.159, "largest_force_left_eV_per_angstrom": 0.036, "dopants": {"Dy": {"effective_coordination_number": 5.48, "oxygen_bond_angstrom": 2.27, "share_of_its_oxygens_on_Si": 0.32, "share_of_its_oxygens_on_Hf": 0.47}, "Ta": {"effective_coordination_number": 4.8, "oxygen_bond_angstrom": 1.926, "share_of_its_oxygens_on_Si": 0.0, "share_of_its_oxygens_on_Hf": 0.74}}, "Si_O_Si_bridges": 45, "oxygens_on_one_Si": 6, "O_O_bonds": 0}, "structure_from_the_learned_potentials": {"cell_angstrom": [10.5, 10.5, 29.0], "elements": "O O O O O O O O Si O Si O O O Si O Si O O Si O Si O O Si Si Si O O O Si O O O Si O Si O O O Si O O O O O O O O Si Si Si Si O Si O O O O Si O O Si O Si O Si O O O Si Si Hf O O Hf Hf O O O O Hf O O O O O Hf O Hf O O O O Hf O O Hf O Hf O Hf O O O O O O Hf O O O O Hf Hf Hf O Hf O O Hf O O O Hf O Hf O O O Hf Hf O O Hf O Hf O O O Hf O Hf O Dy O O Dy Dy O O Ta Ta O Ta O O Dy O Ta O O O O O O O O", "tags": "001010101101101100101000000111100101010101101000101000101111001110101011212122221212212111121121211212122211222212112122112122122122112111121211111111111111111111111111", "positions_angstrom": [[5.346, 7.885, 5.357], [6.791, 5.822, 5.758], [6.571, 8.841, 9.44], [0.037, 2.566, 6.573], [6.157, 5.91, 12.172], [3.437, 4.273, 7.992], [8.688, 5.304, 12.002], [1.665, 0.792, 5.605], [3.904, 8.715, 11.249], [6.698, 0.931, 10.381], [1.586, 2.216, 6.367], [7.27, 5.032, 9.801], [0.597, 9.136, 10.588], [2.336, 8.826, 7.104], [7.359, 10.323, 9.327], [1.629, 3.256, 9.755], [7.77, 0.373, 6.206], [4.191, 5.452, 5.734], [6.974, 3.314, 11.709], [1.474, 7.513, 7.58], [4.901, 1.826, 12.135], [8.383, 5.905, 6.027], [7.542, 0.557, 7.801], [5.347, 9.317, 7.554], [9.937, 8.491, 5.817], [5.214, 8.133, 8.668], [2.143, 9.734, 5.742], [0.3, 3.769, 11.859], [6.454, 4.107, 20.045], [4.094, 8.06, 9.773], [9.958, 10.2, 11.093], [5.153, 6.782, 7.753], [8.458, 3.424, 7.893], [2.313, 1.939, 11.883], [2.932, 2.97, 8.807], [3.632, 10.291, 11.038], [5.375, 6.476, 6.156], [7.215, 7.816, 13.806], [8.534, 5.994, 7.652], [2.557, 7.878, 11.715], [9.028, 3.075, 6.395], [7.089, 1.036, 13.085], [9.857, 4.892, 9.665], [8.937, 9.77, 5.907], [0.447, 6.497, 11.44], [9.098, 7.178, 5.281], [3.725, 9.862, 5.301], [1.899, 6.135, 6.8], [8.827, 10.059, 9.932], [8.52, 4.809, 8.763], [5.872, 7.242, 13.162], [2.922, 4.879, 6.561], [5.168, 9.394, 5.925], [10.449, 7.977, 7.272], [6.765, 1.051, 14.694], [0.84, 8.941, 5.038], [5.12, 8.384, 12.221], [0.02, 1.259, 10.914], [9.552, 9.81, 12.585], [1.009, 2.529, 11.085], [6.382, 10.398, 5.492], [2.355, 1.893, 7.754], [1.257, 7.683, 10.684], [3.964, 2.177, 9.768], [6.478, 1.772, 11.767], [8.192, 1.866, 5.698], [3.688, 1.402, 11.196], [2.261, 3.598, 5.769], [1.614, 7.22, 9.169], [8.988, 4.465, 5.543], [10.111, 5.116, 11.259], [7.206, 4.907, 11.446], [4.078, 2.385, 23.537], [8.401, 5.867, 18.534], [2.79, 4.138, 23.907], [7.535, 7.798, 18.58], [1.413, 4.137, 22.437], [0.291, 9.387, 22.14], [8.071, 5.88, 21.946], [8.065, 9.382, 21.946], [5.819, 6.718, 18.19], [4.075, 9.385, 23.537], [1.13, 4.244, 20.226], [5.544, 5.886, 22.139], [5.229, 7.635, 23.958], [3.352, 5.768, 18.384], [2.817, 9.385, 21.954], [7.659, 3.96, 18.273], [4.711, 6.892, 14.282], [2.383, 3.968, 18.616], [9.186, 4.003, 19.861], [8.035, 7.634, 23.898], [3.948, 0.695, 20.017], [6.474, 0.727, 20.359], [1.412, 7.638, 22.438], [9.032, 7.713, 20.037], [2.784, 0.635, 23.908], [4.874, 9.313, 19.948], [6.329, 7.667, 20.368], [4.081, 5.885, 23.535], [1.114, 0.566, 20.347], [6.664, 4.137, 22.432], [0.694, 2.532, 14.746], [10.476, 7.638, 23.962], [5.231, 4.136, 23.959], [2.787, 7.638, 23.91], [3.567, 9.32, 18.412], [9.077, 4.407, 16.505], [9.324, 9.385, 23.529], [2.821, 5.889, 21.953], [0.293, 2.388, 22.141], [5.54, 9.387, 22.142], [3.94, 4.052, 20.06], [9.326, 2.386, 23.53], [5.061, 2.603, 16.289], [2.38, 0.509, 18.616], [5.227, 0.636, 23.961], [5.045, 2.398, 19.808], [8.034, 0.638, 23.894], [10.474, 0.636, 23.958], [2.351, 7.678, 18.437], [8.783, 2.08, 18.074], [8.037, 4.139, 23.907], [9.097, 0.673, 20.155], [6.657, 0.637, 22.429], [8.067, 2.394, 21.946], [10.258, 9.354, 19.928], [0.296, 5.888, 22.146], [10.478, 4.135, 23.96], [3.788, 7.579, 20.077], [1.41, 0.637, 22.436], [9.325, 5.884, 23.532], [1.559, 4.358, 16.764], [6.322, 9.56, 18.483], [6.66, 7.637, 22.428], [8.774, 9.566, 18.348], [4.899, 5.934, 19.849], [2.03, 5.261, 13.942], [1.039, 7.564, 20.316], [2.819, 2.383, 21.955], [10.002, 5.929, 20.0], [5.541, 2.387, 22.141], [10.273, 2.346, 19.921], [3.74, 2.438, 18.043], [2.353, 7.437, 14.334], [2.839, 7.396, 16.463], [7.934, 0.173, 15.385], [9.308, 2.04, 15.801], [8.973, 8.933, 14.474], [6.058, 4.293, 17.144], [1.114, 2.257, 18.46], [7.64, 0.552, 18.826], [9.706, 6.2, 16.644], [7.066, 2.562, 15.318], [1.763, 0.639, 14.969], [0.038, 7.035, 15.198], [2.234, 9.635, 14.016], [4.756, 6.13, 16.375], [5.31, 0.818, 15.317], [2.144, 3.832, 15.067], [4.019, 4.234, 15.649], [0.42, 6.38, 18.147], [8.344, 7.504, 16.618], [2.4, 0.371, 16.644], [10.472, 0.161, 15.388], [6.292, 1.955, 18.168], [1.038, 9.355, 18.419], [3.141, 2.138, 14.877]]}, "structure_after_r2SCAN": {"cell_angstrom": [10.5, 10.5, 29.0], "elements": "O O O O O O O O Si O Si O O O Si O Si O O Si O Si O O Si Si Si O O O Si O O O Si O Si O O O Si O O O O O O O O Si Si Si Si O Si O O O O Si O O Si O Si O Si O O O Si Si Hf O O Hf Hf O O O O Hf O O O O O Hf O Hf O O O O Hf O O Hf O Hf O Hf O O O O O O Hf O O O O Hf Hf Hf O Hf O O Hf O O O Hf O Hf O O O Hf Hf O O Hf O Hf O O O Hf O Hf O Dy O O Dy Dy O O Ta Ta O Ta O O Dy O Ta O O O O O O O O", "tags": "001010101101101100101000000111100101010101101000101000101111001110101011212122221212212111121121211212122211222212112122112122122122112111121211111111111111111111111111", "positions_angstrom": [[5.346, 7.885, 5.357], [6.791, 5.822, 5.758], [6.581, 8.812, 9.429], [0.037, 2.566, 6.573], [6.17, 5.922, 12.054], [3.437, 4.273, 7.992], [8.687, 5.256, 11.996], [1.665, 0.792, 5.605], [3.881, 8.753, 11.168], [6.69, 0.926, 10.291], [1.586, 2.216, 6.367], [7.266, 4.999, 9.777], [0.65, 9.14, 10.451], [2.336, 8.826, 7.104], [7.362, 10.295, 9.289], [1.636, 3.265, 9.747], [7.77, 0.373, 6.206], [4.191, 5.452, 5.734], [6.966, 3.285, 11.689], [1.474, 7.513, 7.58], [4.941, 1.749, 12.107], [8.383, 5.905, 6.027], [7.542, 0.557, 7.801], [5.347, 9.317, 7.554], [9.937, 8.491, 5.817], [5.214, 8.133, 8.668], [2.143, 9.734, 5.742], [0.305, 3.768, 11.83], [6.748, 4.09, 19.693], [4.037, 8.088, 9.699], [10.01, 10.191, 10.979], [5.153, 6.782, 7.753], [8.458, 3.424, 7.893], [2.332, 1.939, 11.867], [2.932, 2.97, 8.807], [3.589, 10.314, 10.93], [5.375, 6.476, 6.156], [7.295, 7.862, 13.593], [8.534, 5.994, 7.652], [2.565, 7.866, 11.639], [9.028, 3.075, 6.395], [7.209, 0.917, 12.913], [9.86, 4.896, 9.656], [8.937, 9.77, 5.907], [0.413, 6.525, 11.427], [9.098, 7.178, 5.281], [3.725, 9.862, 5.301], [1.899, 6.135, 6.8], [8.84, 10.046, 9.871], [8.52, 4.809, 8.763], [5.939, 7.305, 12.966], [2.922, 4.879, 6.561], [5.168, 9.394, 5.925], [10.449, 7.977, 7.272], [6.951, 0.956, 14.526], [0.84, 8.941, 5.038], [5.172, 8.446, 12.045], [0.048, 1.258, 10.848], [9.65, 9.766, 12.463], [1.023, 2.53, 11.06], [6.382, 10.398, 5.492], [2.355, 1.893, 7.754], [1.253, 7.669, 10.632], [3.986, 2.214, 9.765], [6.508, 1.726, 11.691], [8.192, 1.866, 5.698], [3.707, 1.405, 11.161], [2.261, 3.598, 5.769], [1.611, 7.148, 9.148], [8.988, 4.465, 5.543], [10.111, 5.119, 11.244], [7.212, 4.871, 11.409], [4.404, 2.35, 23.133], [8.674, 5.822, 18.152], [3.115, 4.103, 23.503], [7.828, 7.761, 18.209], [1.738, 4.102, 22.033], [0.616, 9.352, 21.737], [8.396, 5.845, 21.543], [8.39, 9.347, 21.542], [6.1, 6.713, 17.821], [4.401, 9.35, 23.134], [1.417, 4.216, 19.838], [5.869, 5.851, 21.736], [5.555, 7.6, 23.554], [3.638, 5.74, 18.032], [3.142, 9.35, 21.551], [7.917, 3.914, 17.868], [4.775, 6.961, 14.056], [2.664, 3.941, 18.239], [9.467, 3.953, 19.452], [8.36, 7.599, 23.495], [4.268, 0.66, 19.637], [6.801, 0.685, 19.96], [1.738, 7.603, 22.035], [9.328, 7.668, 19.662], [3.11, 0.6, 23.505], [5.182, 9.274, 19.555], [6.646, 7.635, 19.982], [4.406, 5.85, 23.131], [1.408, 0.538, 19.956], [6.99, 4.102, 22.028], [0.941, 2.534, 14.418], [10.801, 7.603, 23.558], [5.557, 4.101, 23.556], [3.112, 7.603, 23.507], [3.85, 9.28, 18.057], [9.3, 4.345, 16.134], [9.649, 9.35, 23.126], [3.146, 5.854, 21.55], [0.619, 2.352, 21.737], [5.865, 9.352, 21.738], [4.223, 4.012, 19.68], [9.651, 2.351, 23.127], [5.259, 2.604, 15.965], [2.68, 0.472, 18.246], [5.552, 0.601, 23.558], [5.344, 2.371, 19.451], [8.359, 0.603, 23.491], [10.799, 0.601, 23.555], [2.619, 7.652, 18.13], [9.079, 2.042, 17.662], [8.362, 4.104, 23.504], [9.389, 0.644, 19.739], [6.982, 0.602, 22.026], [8.393, 2.359, 21.543], [10.534, 9.32, 19.543], [0.622, 5.853, 21.742], [10.804, 4.1, 23.557], [4.105, 7.545, 19.727], [1.736, 0.602, 22.033], [9.651, 5.849, 23.129], [1.784, 4.383, 16.409], [6.615, 9.529, 18.087], [6.985, 7.602, 22.025], [9.073, 9.507, 17.969], [5.203, 5.889, 19.475], [2.261, 5.249, 13.583], [1.333, 7.528, 19.936], [3.144, 2.348, 21.551], [10.263, 5.876, 19.638], [5.866, 2.352, 21.738], [10.565, 2.312, 19.525], [4.011, 2.403, 17.693], [2.479, 7.435, 14.084], [3.013, 7.368, 16.175], [8.135, 0.12, 15.246], [9.538, 2.023, 15.423], [9.114, 8.852, 14.312], [6.265, 4.288, 16.833], [1.413, 2.234, 18.081], [7.937, 0.514, 18.407], [9.966, 6.12, 16.308], [7.27, 2.505, 15.028], [1.997, 0.642, 14.634], [0.261, 6.998, 14.86], [2.494, 9.652, 13.688], [4.942, 6.143, 16.078], [5.508, 0.742, 15.16], [2.389, 3.838, 14.72], [4.249, 4.252, 15.31], [0.673, 6.345, 17.794], [8.615, 7.448, 16.256], [2.661, 0.33, 16.291], [10.711, 0.159, 15.075], [6.584, 1.954, 17.819], [1.32, 9.323, 18.052], [3.398, 2.138, 14.604]]}, "notes_on_the_results": {"known_limit": "Where our DFT code holds a lanthanide's 4f shell in the core, it uses pslibrary's PAW files with an added f projector. That projector was set by agreement with VASP, so a repeat in VASP isn't wholly independent. "}, "run_times": ["melt and quench of 2 cells with the learned potential PET-MAD, 64 runs (168 atoms): 2,017 to 6,355 s each on 4 vCPUs (AMD EPYC, Intel Xeon).", "r²SCAN relaxation in our DFT code, 128 runs (168 atoms): 111 to 1,017 s each on 16 vCPUs (AMD EPYC, Intel Xeon).", "HSE06 single point in our DFT code, 4 runs (168 atoms): 610 to 1,222 s each on 16 vCPUs (AMD EPYC, Intel Xeon)."]}